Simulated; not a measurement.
{"formula": "VSbS4", "space_group": "C2/m", "property": "Mössbauer parameters", "of": {"nucleus": "121Sb"}, "method": {"name": "r²SCAN+rVV10", "program": "dft", "known_error": "In our tests its isomer shifts missed 16 measured ones by 0.5 mm/s on average, and its quadrupole couplings missed 83 measured ones of various elements, three of them Sb's, by 10% in the median."}, "notes": ["The parameters are for atoms at rest. Velocities are for the γ ray of 37.13 keV. The coupling is eQVzz, for the ground level's tabulated quadrupole moment Q of −543 mb (Stone, IAEA, INDC(NDS)-0833, 2021).", "The hyperfine field rests on the calculated magnetic order, leaves out its orbital and dipolar parts, and isn't given as a value. At Sb in Pd₂MnSb it was 15% too large (Phys. Rev. C 13, OSTI 7362589).", "The isomer shift is against InSb, from the density at the nucleus by a straight line that is fitted to the measured shifts of 16 sites. In our tests that line put InSb itself at +0.47 mm/s, and not at zero. How well it ranks similar crystals hasn't been tested.", "Spin–orbit coupling is left out, which can move the gradients at and beside Sb. In our tests it moved some heavy elements' by next to nothing, and Bi's in Bi₂Se₃ by over half.", "The gradients are those of the magnetic state, whose order, uneven filling of the orbitals or slight distortion can give a site a gradient or an asymmetry that the structure's symmetry forbids.", "The remaining notes are on the crystal's structure and ground state.", "Without a U, the gap in r²SCAN+rVV10 of a compound with moments on an open d shell can be several times too narrow.", "r²SCAN+rVV10 can choose the wrong magnetic order, or give one to a crystal that really has none."], "values": {"sites": {"Sb": {"isomer_shift_mm_per_s": 0.52, "quadrupole_coupling_mm_per_s": 1.48, "Vzz_1e21_V_per_m2": -3.37, "asymmetry": 0.61, "Vzz_axis": "towards a neighbouring S", "contact_hyperfine_field_T": null}}}, "structure": {"cell": {"a": 13.086, "b": 3.503, "c": 6.252, "beta": 117.8}, "sites": [["V", "2a", 0, 0, 0], ["Sb", "2d", 0, 0.5, 0.5], ["S", "4i", 0.1236, 0, 0.8055], ["S", "4i", 0.3832, 0, 0.7258]], "relaxed_in": "r²SCAN+rVV10", "starting_structure": "a calculated one from the Alexandria database"}, "ground_state": {"method": "r²SCAN+rVV10", "program": "dft", "energy_above_hull_meV_per_atom": 23, "magnetic_order": "antiferromagnetic"}, "notes_on_the_results": {"notes": ["At Sb the calculation gives a contact hyperfine field of size 0.2 T.", "By Löwdin's projections, Sb's valence shell holds 1.49 s and 2.44 p electrons, of which the p orbital along the axis of Vzz holds 0.82 electrons, and the two across it 0.81 each on average. These counts move charge from anions to cations, so they compare only between sites with like neighbours, and to about 0.03 electron. In our tests an imbalance of under 0.2 electron followed the gradient poorly. In a few test crystals an s electron was worth about −19 mm/s of shift, and a p electron +1."]}, "run_times": {"this_property": ["r²SCAN+rVV10 single point with electric field gradients (12 atoms, 180 k-points, spin-polarised): 23 s on 16 vCPUs (Intel Xeon).", "r²SCAN+rVV10 single point (12 atoms, 180 k-points, spin-polarised): 34 s on 16 vCPUs (AMD EPYC).", "Together these used 15 vCPU-minutes."]}}